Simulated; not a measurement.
{"formula": "ZnSe", "space_group": "P6_3mc", "property": "point defect", "of": {"defect": "Br on Se's site"}, "method": {"name": "r²SCAN supercell at one k-point, searched from several starting structures in PBEsol, corrected for its size, and set against HSE06's band edges", "program": "VASP 6.6.1, with our DFT code for the band edges and the permittivity, and pydefect 0.10.1 for the correction", "known_error": "Twenty donors' levels were 0.15 eV from measured ones on average, but the seven deeper than 0.1 eV were 0.4 off and the worst 1.4; formation energies were 0.5 eV off for Schottky and Frenkel pairs, nearly all in halides, and a like calculation of neutral oxygen vacancies was 0.8 eV off."}, "notes": ["Charges from +1 to −1 were calculated, in a supercell of 48 atoms whose images lie 10.4 Å apart. There, at one mean-value k-point, away from Γ, VASP relaxed nine defect structures with PBEsol, and then, with r²SCAN, the best at each charge that the defect held. A relaxation stops, often at its first step in the second functional, once it is predicted to gain under 4 meV more in the first or 8 meV in the second, and that gain is counted. One that runs out of steps may have up to 50 meV left. The size correction (after Kumagai and Oba) uses a static permittivity of 9.1 to 9.6 by axis.", "The remaining notes are on the crystal's structure and ground state.", "The gap in r²SCAN is typically 20 to 30% too narrow, by our tests."], "caution": "Some of these results are doubtful; see the notes after them.", "values": {"host_band_gap_eV": 2.46, "stable_charges": [1, 0], "transition_levels": [{"charges": "+1/0", "above_valence_band_eV": 2.43, "below_conduction_band_eV": 0.02, "kind": "shallow donor"}], "formation_energy_with_fermi_level_at_valence_band_top_eV": {"+1": -0.99, "0": 1.44, "-1": 4.36}, "formation_energy_with_fermi_level_in_mid_gap_eV": 0.24, "growth_for_these_energies": {"favours_the_defect": "most", "chemical_potentials_from_elements_at_0_K_eV": {"Br": -1.57, "Se": -1.69}, "in_equilibrium_with": ["elemental Zn", "solid ZnBr₂ from the Materials Project"]}}, "structure": {"cell": {"a": 4, "c": 6.57}, "sites": [["Zn", "2b", "1/3", "2/3", 0], ["Se", "2b", "1/3", "2/3", 0.374]], "relaxed_in": "r²SCAN", "starting_structure": "a measured one from the Crystallography Open Database"}, "ground_state": {"method": "r²SCAN", "program": "our DFT code", "energy_above_hull_meV_per_atom": 0, "magnetic_order": "none"}, "notes_on_the_results": {"notes": ["Aligned by the mean electrostatic potential, HSE06's valence-band top lies 0.33 eV below r²SCAN's, and its conduction-band bottom 0.21 eV above r²SCAN's, whose gap is 1.92 eV with the supercell's settings. Unless it is said below, a deep level stays put while those edges move, so its depth changes by that edge's shift.", "The level (+1/0) is shallow: no deeper state of its electron was found by a search that began in PBEsol, and a hydrogen-like model with a calculated band mass of 0.14 free-electron masses binds it by roughly 0.022 eV. No negative state was found to be stable in the gap (though the crossing (+1/−1) lies only 0.22 eV inside the conduction band).", "At a charge of +1, it has 4 Zn at 2.66 to 2.70 Å, where Se had 4 Zn at 2.45 Å.", "At a charge of −1 it or the atoms near it can rearrange, but the best such structure that was found misses being stable by 0.47 eV where it comes nearest: it has 3 Zn at 2.49 to 2.74 Å, where Se had 4 Zn at 2.45 Å (of which 1 Zn is now 3.23 Å away), and lies 0.8 Å off the site, and one Zn atom has moved 1.3 Å off its site.", "At a charge of −1 the extra electrons spread widely from each of the search's usual starting structures that settled in PBEsol, whose conduction band lies too low. So four distorted starting structures were relaxed again at a k-point where that band lies 0.48 eV higher. The lowest structure that kept those electrons localised was relaxed in r²SCAN at the usual k-point, and kept them there too.", "Br₂ is taken as no richer than at 1000 K and 1 bar, and all else is at 0 K. With the Fermi level less than 0.99 eV above the valence-band top its energy is below zero, so it would form until it had pushed the Fermi level back.", "Only the nearest neighbours are listed, so longer bonds may be left out. HSE06 often makes so wide a gap too narrow, by a few tenths of an eV or, in the widest, by over 2 eV, so levels may lie further from one edge or both than is given, and one just inside the true gap may be missed. The edges' error also passes into the formation energies of charged states, and of those with a shallow or localised carrier.", "Another form of this crystal is 4 meV per atom lower, so this one may be unstable to a distortion that this supercell can't hold."]}, "run_times": {"this_property": ["Our DFT code, r²SCAN single point (4 atoms, 144 k-points): 6 s on 4 vCPUs (AMD EPYC).", "Our DFT code, HSE06 single point (4 atoms, 144 k-points): 9 s on 16 vCPUs (AMD EPYC).", "Our DFT code, r²SCAN single point with band energies (4 atoms, 245 k-points, bands at 4 k-points): 7 s on 4 vCPUs (AMD EPYC).", "Our DFT code, r²SCAN DFPT Γ-point phonons, permittivity and Born charges with their ground state (4 atoms, 196 k-points, further k-points of its own for the field's response): 37 s on 4 vCPUs (AMD EPYC).", "pydefect, finite-size charge corrections, 9 runs: 2 s each on 4 vCPUs (Intel Xeon), summing to 18 s.", "Its runs, timed or not, include those on the perfect crystal, and any on an element, but not those behind its hull of competing phases."]}}